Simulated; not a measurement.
{"formula": "Ag2TeS3", "space_group": "Cc", "property": "spin–orbit splittings at the band edges", "method": {"name": "r²SCAN with spin–orbit coupling", "program": "dft", "known_error": "In our tests on 11 semiconductors with no atom heavier than tellurium, r²SCAN's split-off energies were typically 5% under the measured ones (in Carrier and Wei, arXiv:cond-mat/0403409), while its gaps are usually too narrow, and its spin splittings have had only one test against measurement (Sakano et al., arXiv:1205.3005)."}, "notes": ["The bands, and so the gap, were made self-consistent with spin–orbit coupling, with no atom moved.", "Coordinates of k are in the reciprocal axes of the conventional cell.", "The remaining notes are on the crystal's structure and ground state.", "r²SCAN puts Cu's and Ag's filled d levels too high, so such a compound's gap is typically 0.6 to 1.1 eV too narrow, and can close."], "values": {"r²SCAN_gap_without_the_coupling_eV": 1.58, "r²SCAN_gap_with_the_coupling_eV": 1.52, "valence_top_at": "near k = (0.06, 0, −0.24)", "conduction_bottom_at": "near k = (0.03, 0, −0.07)", "valence_spin_splitting_meV": 12, "valence_spin_splitting_coefficient_α_eV_Å": 0.13, "conduction_spin_splitting_meV": 30, "conduction_spin_splitting_coefficient_α_eV_Å": 0.3}, "structure": {"cell": {"a": 6.832, "b": 11.562, "c": 7.987, "beta": 115.79}, "sites": [["Ag", "4a", 0, 0.0499, 0], ["Ag", "4a", 0.004, 0.2808, 0.455], ["Te", "4a", 0.0149, 0.3954, 0.9857], ["S", "4a", 0.2308, 0.2287, 0.1007], ["S", "4a", 0.2598, 0.4601, 0.6801], ["S", "4a", 0.281, 0.128, 0.6375]], "relaxed_in": "r²SCAN", "starting_structure": "a measured one from the Crystallography Open Database"}, "ground_state": {"method": "r²SCAN", "program": "dft", "energy_above_hull_meV_per_atom": 0, "magnetic_order": "none"}, "notes_on_the_results": {"notes": ["Without the coupling, neither edge is a threefold level that lies clear of the other bands, so no split-off energy is given.", "Spins at the valence edge: the band's two branches lie 12 meV apart. The edge lies 0.195 Å⁻¹ from Γ, where time reversal makes them meet, and 3.7 meV higher than the band there. Near Γ they part by 2αk, with a linear coefficient α of 0.13 eV Å along [0 1 0], 0.08 along [1 0 2], and next to nothing at right angles to both. The spins turn the opposite way to k as k goes round the point, in Dresselhaus's pattern. Their component along any one axis makes up at most 73% of their squared length, with each direction of k weighted by its splitting squared. By the same measure, Rashba's pattern makes up 12%.", "Spins at the conduction edge: the band's two branches lie 30 meV apart. The edge lies 0.055 Å⁻¹ from Γ, where time reversal makes them meet, and 10 meV lower than the band there. Near Γ they part by 2αk, with a linear coefficient α of 0.30 eV Å along [2 0 −3], 0.05 along [0 1 0], and next to nothing at right angles to both. The spins keep mostly to one axis, along [0 1 0]. Their component along it makes up 97% of their squared length, with each direction of k weighted by its splitting squared. By the same measure, Rashba's pattern makes up 65%."]}, "run_times": {"this_property": ["r²SCAN+SOC single point with band energies (12 atoms, 36 k-points, with a search for the band edges over many further k-points): 56 s on 16 vCPUs (AMD EPYC)."]}}